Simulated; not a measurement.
{"formula": "Nb6RuPd", "space_group": "Pm-3", "property": "surface energy and work function", "of": {"face": "(1 0 0)", "terminations": ["Nb, with Nb2Ru at 1.27 Å beneath it as cut", "Nb2Pd, with Nb at 1.30 Å beneath it as cut"]}, "method": {"name": "r²SCAN on a slab", "program": "dft", "known_error": "In our r²SCAN tests, work functions were 0.2 eV too low on average and up to 0.7 (37 faces of 16 crystals), and five elements' mean surface energies within 21% of measurement; compounds' are untested."}, "notes": ["The surface stress is rough: in our test on one face of a metal, it went from 0.8 to 1.9 N/m with the mesh and the thickness.", "The cut breaks 33.8 Nb–Nb (2.61 to 3.16 Å), 15.0 Nb–Pd (2.89 Å) and 7.5 Nb–Ru (2.88 Å) bonds per nm², for the two new faces together.", "The slab's two sides differ, so its energy and stress are their means, and any pair of numbers is in the order of the terminations.", "The slab is bare and stoichiometric. A learned potential (PET-OMat) chose its cut and starting positions, from which r²SCAN relaxed it, with its middle held. A reconstruction may have been missed, and no other thickness was tried."], "values": {"mean_surface_energy_J_per_m2": 2.59, "work_function_eV": [3.9, 4.18], "mean_tensile_surface_stress_averaged_over_directions_N_per_m": 2.9, "outer_atoms_move_out_from_slab_middle_A": [{"Nb": -0.13}, {"Nb": -0.18, "Pd": -0.14}]}, "structure": {"cell": {"a": 5.159}, "sites": [["Nb", "6f", 0.2471, 0, 0.5], ["Ru", "1a", 0, 0, 0], ["Pd", "1b", 0.5, 0.5, 0.5]], "relaxed_in": "r²SCAN", "starting_structure": "a calculated one, made by putting other elements into a structure from the Materials Project or the Crystallography Open Database and relaxing it with the learned potential PET-OMat", "slab": {"atoms": 24, "thickness_A": 15.5, "surface_cell": {"a": 5.16, "b": 5.16, "gamma": 90.0}}}, "ground_state": {"method": "r²SCAN", "program": "dft", "energy_above_hull_meV_per_atom": 15, "magnetic_order": "none"}, "notes_on_the_results": {"notes": ["Another cut of this face gives 2.62 J/m², as the mean of its two sides."]}, "run_times": {"this_property": ["The learned potential PET-OMat, first guess at the structure, which DFT may not use (8 atoms): 10 s on 4 vCPUs (AMD EPYC).", "The learned potential PET-OMat, screening and relaxations of candidate slabs, 3 runs (at most 112 atoms): from 46 s (1 face) to 2.1 min (9 faces) on 16 vCPUs (AMD EPYC), summing to 3.7 min.", "r²SCAN relaxation in a fixed cell (24 atoms, 49 k-points, cell with vacuum, 6 steps): 2.0 min on 4 vCPUs (Intel Xeon 6975P-C).", "r²SCAN relaxation in a fixed cell, 4 runs (cell with vacuum): from 57 s (32 atoms, 25 k-points, 6 steps) to 2.0 min (48 atoms, 28 k-points, 7 steps) on 16 vCPUs, summing to 5.9 min.", "r²SCAN relaxation in a fixed cell (64 atoms, 15 k-points, cell with vacuum, 7 steps): 8 s on one H100 GPU.", "r²SCAN single point, 9 runs: from 42 s (8 atoms, 1,573 k-points) to 12 min (48 atoms, 66 k-points, cell with vacuum) on 4 vCPUs, summing to 31 min.", "r²SCAN single point, 3 runs (cell with vacuum): from 41 s (32 atoms, 64 k-points) to 3.2 min (64 atoms, 40 k-points) on 16 vCPUs, summing to 4.7 min.", "Together these used 6.0 vCPU-hours and 8 s of an H100.", "These runs were for 6 cuts of its faces together."]}}